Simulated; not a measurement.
{"material": "amorphous Ga₂₇Si₁₉Sb₈Te₄₆", "nominal_atomic_percent": {"Ga": 27.0, "Sb": 8.0, "Si": 19.0, "Te": 46.0}, "how_its_cells_were_made": "A learned potential (a NEP) cooled 6 melts of about 100 atoms (starting temperature 1200 K) at 0.7 K/ps, under 0.3 GPa, and another, PET-MAD, annealed them. VASP, in r²SCAN+rVV10 without spin, then relaxed each glass's atoms and volume at 0 K. The melts were cooled under a load, which was chosen to bring six trial glasses near their measured densities. So fast a quench leaves more disorder than a real glass has, and the composition may really crystallise or unmix.", "cell": "Number 5 of 6. One cell's values scatter about the glass's.", "atoms_in_the_cell": {"Ga": 26, "Sb": 8, "Si": 19, "Te": 45}, "structure": {"method": "A learned potential's quench, last relaxed in r²SCAN+rVV10 by our DFT code.", "cubic_cell_side_angstrom": 14.332, "positions_angstrom": {"Ga": [[4.86, 4.36, 0.29], [5.8, 10.81, 13.42], [12.89, 9.62, 12.6], [4.22, 0.19, 0.64], [10.63, 6.05, 2.54], [3.6, 2.31, 11.29], [3.41, 12.34, 4.71], [9.93, 4.37, 9.52], [6.94, 2.87, 12.01], [8.13, 0.16, 0.19], [2.61, 3.72, 3.21], [10.57, 8.02, 7.1], [4.0, 14.28, 7.99], [6.27, 10.82, 7.08], [11.44, 13.9, 6.2], [0.81, 9.63, 3.71], [2.33, 11.64, 1.61], [0.5, 0.09, 9.36], [7.41, 7.98, 11.15], [0.45, 6.38, 11.25], [13.81, 2.31, 11.96], [11.78, 5.01, 13.08], [6.47, 4.5, 7.81], [11.28, 13.54, 12.24], [6.84, 7.58, 0.85], [12.66, 12.93, 2.01]], "Sb": [[7.22, 3.9, 1.46], [0.6, 6.98, 3.7], [10.49, 9.25, 13.8], [6.9, 2.05, 3.62], [2.01, 4.78, 7.35], [0.38, 5.02, 0.76], [1.1, 7.4, 6.53], [13.89, 10.93, 5.74]], "Si": [[12.01, 1.3, 13.23], [4.49, 4.72, 6.39], [10.21, 10.53, 7.46], [8.38, 2.5, 13.93], [13.67, 12.27, 9.48], [3.06, 6.13, 3.22], [9.27, 6.02, 7.79], [14.11, 4.53, 12.63], [10.77, 5.96, 11.16], [9.97, 11.77, 13.27], [12.7, 6.85, 10.07], [9.78, 8.11, 11.52], [11.64, 12.43, 8.16], [11.22, 2.32, 8.84], [10.67, 3.09, 14.08], [9.42, 10.95, 5.26], [13.5, 3.07, 2.06], [1.76, 12.12, 6.41], [2.73, 11.1, 8.27]], "Te": [[11.17, 2.15, 6.35], [7.74, 2.82, 9.48], [5.53, 13.26, 6.05], [8.27, 4.72, 5.86], [11.59, 7.69, 4.59], [9.14, 13.43, 5.04], [6.86, 10.12, 1.29], [8.15, 10.92, 8.93], [3.48, 12.21, 13.68], [10.06, 12.74, 1.37], [5.38, 0.7, 12.39], [3.95, 12.56, 9.9], [12.88, 6.34, 7.53], [0.27, 2.96, 4.29], [3.48, 10.05, 3.37], [1.57, 0.69, 11.76], [13.75, 0.78, 0.75], [10.92, 3.21, 2.36], [10.37, 14.19, 9.71], [2.89, 2.68, 0.77], [4.85, 4.58, 11.99], [2.57, 6.36, 9.64], [13.43, 13.45, 4.46], [0.84, 8.38, 12.93], [13.69, 2.54, 9.31], [14.14, 10.79, 1.34], [10.84, 10.08, 3.32], [4.17, 9.26, 7.4], [7.03, 6.99, 8.65], [11.78, 9.24, 10.14], [5.17, 9.21, 11.51], [8.25, 6.9, 2.93], [7.67, 12.69, 12.56], [5.04, 6.53, 4.73], [13.59, 12.22, 12.06], [6.37, 13.95, 2.15], [12.39, 6.79, 0.76], [7.33, 9.61, 5.07], [4.09, 2.42, 8.75], [2.46, 13.97, 2.83], [0.65, 10.07, 9.25], [4.06, 6.82, 0.91], [4.31, 2.51, 4.94], [7.81, 6.23, 13.18], [1.56, 0.26, 6.94]]}}, "density": {"method": "The volume that VASP's r²SCAN+rVV10 gave after the learned potential's quench.", "known_error": "It was about 4% under the measured density in 32 chalcogenide glasses and films.", "g_per_cm3": 5.11}, "thermal_conductivity": {"method": "Calculated by the harmonic theory of Allen and Feldman, in r²SCAN+rVV10 without spin, by our plane-wave PAW DFT code. That relaxed the cell's atoms again at its volume, to 0.003 eV/Å, and found its force constants by perturbation theory, at 420 eV and Γ. They were interpolated to 4×4×4 wavevectors. The long-ranged forces of the Born charges are left out in this cell, where the filled and empty levels at that k-point, which may be a defect's, lie within 0.5 eV, and the levels there are smeared by 0.05 eV. A mode's diffusivity sums its couplings to the others by the heat flux, and we gave that sum's delta function a Gaussian's standard deviation of 0.41 meV, which is four spacings of the lower half of the modes. The modes have Bose–Einstein statistics, and the structure is frozen at every temperature. Anharmonicity, the long free paths of sound waves, any electrons' heat and a film's interfaces are left out.", "known_error": "It usually reads low, and it failed its check on changes. For about 35 chalcogenide glasses and films at room temperature, it gave a median of about 0.75 of the measured value, and 0.6 to 1.15 for eight in ten. Most bulk selenides read about 0.7, as did Ge₂Sb₂Te₅, the best-measured film, while one laboratory's films and two Te-rich glasses mostly read high. It followed the changes among bulk Ge–Ga–Se glasses, but among like tellurides it did worse than assuming none. Other temperatures are unchecked, and many such glasses soften or crystallise below 600 K.", "at_300_k_w_per_m_k": 0.162, "along_x_y_and_z_at_300_k_w_per_m_k": [0.164, 0.162, 0.161], "by_temperature_w_per_m_k": {"100 K": 0.149, "150 K": 0.157, "200 K": 0.16, "250 K": 0.161, "300 K": 0.162, "400 K": 0.163, "500 K": 0.164, "600 K": 0.164}}, "run_times": ["r²SCAN+rVV10 relaxation, perturbation theory and Allen–Feldman sums in our DFT code (98 atoms): 3,110 s on 16 vCPUs (AMD EPYC)."]}